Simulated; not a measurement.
{"formula": "PaF4", "space_group": "P-42_1c", "property": "magnetic ground state among collinear orders", "method": {"name": "r²SCAN", "program": "dft", "known_error": "On compounds of Ce, Yb and the actinides in our tests, it told rightly whether a magnet has a net moment or is an antiferromagnet in 29 of 41, and gave moments to 30 of 43 that have no magnetic order. Its competing phases and elements may have used any of our builds. Put on one zero, their energies agreed within 0.13 meV per atom in nine of ten, but about one magnetic run in fifty ended in another state."}, "notes": ["The moments are spins alone, and a site's is that within a sphere whose radius is about 0.4 of its atom's shortest bond.", "The values with spin–orbit coupling rest on a further run, with no atom moved and the spins started along c. All the others leave it out.", "Few compounds of Pa have been made, so a missing competing phase is likelier than usual.", "A partly filled 5f shell has several states in r²SCAN, and a calculation can end in one that is up to 0.1 eV per atom above the lowest, with another gap and another ranking of the magnetic orders.", "The moments on protactinium are the spins alone, without the orbital moment, which opposes the spin and is usually as large or larger. The real moments on protactinium, and their order, may be quite different, or they may vanish.", "r²SCAN puts the filled 5f levels of protactinium too high and the empty ones too low, so the real gap may be much wider than r²SCAN's, as it was by 1.5 to 2 eV in our tests of three dioxides.", "With spin–orbit coupling a gap in r²SCAN is usually too narrow, so it needn't be nearer the real one than the gap without."], "caution": "Some of these results are doubtful; see the notes after them.", "values": {"magnetic_order": "ferromagnetic", "kind_of_order_is_decided_in_this_method": false, "net_moment_μB_per_formula_unit": 1.0, "magnetisation_T": 0.17, "site_moments_μB": {"Pa": 0.82}, "with_spin_orbit": {"sizes_of_spin_moments_μB": {"Pa": 0.75}, "net_spin_moment_μB_per_formula_unit": 0.92}, "without_it_on_the_same_k_points": {"sizes_of_spin_moments_μB": {"Pa": 0.82}, "net_spin_moment_μB_per_formula_unit": 1.0}, "list_of_orders": [{"order": "parallel spins", "energy_meV_per_magnetic_atom": 0}, {"order": "spins opposed in half of the Pa–Pa pairs at 4.48 Å, half at 5.10 Å and all at 5.30 Å", "energy_meV_per_magnetic_atom": 0.7}, {"order": "spins opposed in half of the Pa–Pa pairs at 4.48 Å, none at 5.10 Å and all at 5.30 Å", "energy_meV_per_magnetic_atom": 0.7}, {"order": "spins opposed in half of the Pa–Pa pairs at 4.48 Å, all at 5.10 Å and all at 5.30 Å", "energy_meV_per_magnetic_atom": 0.7}, {"order": "spins opposed in all of the Pa–Pa pairs at 4.48 Å, none at 5.10 Å and none at 5.30 Å", "energy_meV_per_magnetic_atom": 1.5}]}, "structure": {"cell": {"a": 5.101, "c": 5.301}, "sites": [["Pa", "2a", 0, 0, 0], ["F", "8e", 0.17, 0.2568, 0.3289]], "relaxed_in": "r²SCAN", "starting_structure": "a calculated one from the Open Quantum Materials Database"}, "ground_state": {"method": "r²SCAN", "program": "dft", "energy_above_hull_meV_per_atom": 7}, "notes_on_the_results": {"notes": ["By their coarse meshes of k-points, the list's energies can be several meV off.", "The crystal lies 7 meV per atom above another structure of this formula, one built by analogy with a form of ZrF₄, in space group P2_1/c.", "The magnetic order is undecided, since the lowest states are too close to rank with confidence. One of them has opposed spins and no net moment, and the values are for another. The pairs that F bridges at over 140° are Pa–F–Pa at 4.48 Å (151°).", "This is the lowest state found from eight collinear starts. The list's distances and energies, per Pa, are from rougher runs with fewer k-points, on the structure relaxed from parallel spins. With the full k-points, and relaxed only where that promised a gain, the best other state lies 0.7 meV per Pa higher. The gap depends on the order: in r²SCAN and on the same k-points, another state, with opposed spins and no net moment, has a gap that is 0.21 eV wider. In the rougher runs, an opposed order at +1.5 meV per Pa has a gap in r²SCAN that is 0.31 eV wider than parallel spins'. The list leaves out further states, from +0.8 up."]}}